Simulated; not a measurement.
{"formula": "CsSnF5", "space_group": "P4/mmm", "property": "spin–orbit splittings at the band edges", "method": {"name": "r²SCAN with spin–orbit coupling", "program": "dft", "known_error": "In our tests on 11 semiconductors with no atom heavier than tellurium, r²SCAN's split-off energies were typically 5% under the measured ones (in Carrier and Wei, arXiv:cond-mat/0403409), while its gaps are usually too narrow, and its spin splittings have had only one test against measurement (Sakano et al., arXiv:1205.3005)."}, "notes": ["The bands, and so the gap, were made self-consistent with spin–orbit coupling, with no atom moved.", "The crystal has an inversion, which with time reversal keeps every level twofold, so no band's spins are split.", "The remaining notes are on the crystal's structure and ground state.", "The gap of a halide in r²SCAN is typically 25 to 35% too narrow, by our tests."], "caution": "The crystal's structure or ground state is in some doubt; see the notes after the results.", "values": {"r²SCAN_gap_without_the_coupling_eV": 5.66, "r²SCAN_gap_with_the_coupling_eV": 5.66, "valence_top_at": "Z", "conduction_bottom_at": "Γ", "valence_spin_splitting_meV": 0, "valence_spin_splitting_coefficient_α_eV_Å": 0, "conduction_spin_splitting_meV": 0, "conduction_spin_splitting_coefficient_α_eV_Å": 0}, "structure": {"cell": {"a": 5.974, "c": 4.126}, "sites": [["Cs", "1a", 0, 0, 0], ["Sn", "1d", 0.5, 0.5, 0.5], ["F", "1c", 0.5, 0.5, 0], ["F", "4k", 0.2703, 0.2703, 0.5]], "relaxed_in": "r²SCAN", "starting_structure": "a calculated one from the Alexandria database"}, "ground_state": {"method": "r²SCAN", "program": "dft", "energy_above_hull_meV_per_atom": 9, "magnetic_order": "none"}, "notes_on_the_results": {"notes": ["Without the coupling, neither edge is a threefold level that lies clear of the other bands, so no split-off energy is given.", "The remaining notes are on the crystal's structure and ground state.", "The crystal lies 9 meV per atom above another structure of this formula, one from our own calculations in space group Cc."]}, "run_times": {"this_property": ["r²SCAN+SOC single point with band energies (7 atoms, 72 k-points, with a search for the band edges over many further k-points): 6 s on 16 vCPUs (Intel Xeon)."]}}